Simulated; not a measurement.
{"step": "CO* → C* + O*", "covered_by": "CO*, 9 in the cell, or 7.8 a nm²", "face": "NiSi₂(111)", "about": "Part of a network of reactions for the thermal atomic layer deposition of NiSi2 on itself. The slab was cut from the crystal at rev-vdW-DF2's lattice (a = 5.437 Å), and is 10.9 Å thick, with its lowest 50% of atoms held and Si outermost. In rev-vdW-DF2 it had the lowest surface energy of 18 endings of 9 low-index faces that aren't polar, each in its smallest cell, at chemical potentials midway between those of the film's equilibria with its two neighbouring solids. In rev-vdW-DF2's tests of this slab with Cl, CO and an adatom, a finer k-mesh than the energies' moved an energy of adsorption by up to 0.02 eV (2.5%), a wider cell (where the site was the same) by 0.009 eV (1.1%), and more held layers by 0.01 eV (1.2%), where the percentages are of those energies' mean size.", "method": "Plane-wave PAW DFT in our DFT code. rev-vdW-DF2 made the structures and vibrations, from starts that learned potentials proposed, and r²SCAN+rVV10, optB88-vdW and RPBE are single points on those structures. optB88-vdW is close kin to rev-vdW-DF2, so their agreement shows little. RPBE has no dispersion, so it binds large fragments too weakly, to the slab and to each other. A star marks what is adsorbed. Energies are electronic, with no zero-point energy unless they say so. PET-MAD ran with D3 dispersion. The slab is Ni36Si72, with its lowest 54 atoms held, in a cell of 1.15 nm² by 27.5 Å, with a dipole correction. Its k-mesh is 2×2 shifted for structures and 3×3 shifted for energies, which are extrapolated from a Gaussian smearing of 0.2 eV. Each energy had a search for lower electronic states. rev-vdW-DF2's also tested for a magnet, and the other methods have spin only where it found one. In a bond or a structure the slab's atoms are marked (s) and the layer's (l), and z is from the slab's highest atom under the layer alone. Atoms count as bonded within 1.22 times the sum of their covalent radii plus 0.1 Å, and hollows of different stacking aren't told apart. Wavenumbers are with the slab held still, so by the reduced mass the stretch of a bond to one of its atoms is too low, by up to about half where that atom is much the lighter. The layer is held still too, so the stretch of a heavy atom's bond to one of its light atoms can be several times too low. The layer's copies are spectators, and whatever the equation names is added to them. Every structure has that same count, which stay whole on the slab but are arranged anew, and its energy is taken against the layer alone, as its own search arranged it, which needn't be the lowest way. What is added can squeeze the spectators into the rest of a small cell, which can cost more than on a wide face at this coverage. Only a metal atom that is added, bare or in a complex, may bond to spectators, and not if one of its ligands is their like. Any other bond to one counts as another species, and so as another step. Whether such a layer would form, or last at a process's temperature, isn't tested here. Each reactant and product is at its lowest found, in a cell of its own with the whole layer.", "the_layer_alone_in_rev-vdW-DF2": {"copies_by_their_bonds": {"C to 1 Si": 5, "C to 1 Ni and 1 Si": 4}}, "search": "The learned potential PET-MAD began 18 scans and 40 guesses with the bonds half made, tried tops in 64 further arrangements of the spectators, and refined the lowest. DFT tried 2 of its lowest paths, and a lower one may exist. Moves between sites, of the spectators too, are taken to be faster than the step.", "known_errors": ["Against 15 barriers of small molecules on Ru, Rh, Ir and NiAl, derived from measurements (three are those of functionals that match molecular beams, one of them RPBE), the mean absolute error was 0.41 eV (46% of the mean size) in rev-vdW-DF2, 0.50 (55%) in r²SCAN+rVV10, 0.35 (39%) in optB88-vdW and 0.16 (18%) in RPBE. On average rev-vdW-DF2 put the 7 from the gas 0.56 eV (77%) too low, the 5 splittings on the surface 0.29 eV (31%) too low and the 3 recombinations 0.28 eV (22%) too high. In rev-vdW-DF2, 29 differences between them of over 0.2 eV (0.87 on average) were 58% off, and 86% had the right sign. So rev-vdW-DF2 missed our pass mark (0.2 eV and 25%, with differences under 50% off and 85% right in sign). RPBE met it. Trends between faces are barely tested. No measured case had a halogen, a precursor or a large ligand, or was on Mo or a silicide.", "That check is of clean faces. Among spectators only two values were checked, water's binding among O on Ru and CO's barrier to burning among O on Rh (with 0.44 of a layer, against the measured 0.5), and the mean absolute error was 0.18 eV (20% of the mean size) in rev-vdW-DF2, 0.33 (37%) in r²SCAN+rVV10, 0.18 (21%) in optB88-vdW and 0.27 (30%) in RPBE. These are too few for a pass.", "A lower arrangement may exist. A fragment that is no step's reactant has seldom had such a start.", "Of 161 random states and tops on covered faces, a search twice as long from another seed found one lower by over 0.1 eV for 29 (18%), by 1.12 eV at most, and only a higher one for 25. It found one for 1 of the 2 that had none.", "In 14 random cases with no spin in the narrower cells, VASP's r²SCAN+rVV10 gave the saddles' heights over their two ends within 0.008 eV of this program's on average (1.0% of their mean size), and 0.04 eV at worst."], "outcome": "The top is a saddle that was converged on DFT's forces, with a negative curvature along its mode. DFT relaxations from its two sides gave the structures before and after it. Those could stop at 0.05 eV/Å, so either may be a shelf and no true minimum.", "top_above_the_reactants_eV": {"covered": {"rev-vdW-DF2": 1.49, "r²SCAN+rVV10": 1.53, "optB88-vdW": 1.44, "RPBE": 1.34, "range": "0.19 eV, 13% of their mean size (0.09 eV without RPBE)"}, "clean": {"rev-vdW-DF2": 1.52, "r²SCAN+rVV10": 1.75, "optB88-vdW": 1.42, "RPBE": 1.74}}, "top_above_the_free_molecule_eV": {"covered": {"r²SCAN+rVV10": 1.0, "optB88-vdW": 0.79, "RPBE": 1.79, "signs": "agree"}, "clean": {"rev-vdW-DF2": 1.26, "r²SCAN+rVV10": 1.44, "optB88-vdW": 1.16, "RPBE": 1.77}}, "top_above_the_products_eV": {"covered": {"rev-vdW-DF2": 2.53, "r²SCAN+rVV10": 2.7, "optB88-vdW": 2.63, "RPBE": 2.34, "range": "0.36 eV, 14% of their mean size (0.17 eV without RPBE)"}, "clean": {"rev-vdW-DF2": 0.9, "r²SCAN+rVV10": 0.83, "optB88-vdW": 0.96, "RPBE": 1.04}}, "reaction_energy_eV": {"covered": {"rev-vdW-DF2": -1.04, "r²SCAN+rVV10": -1.17, "optB88-vdW": -1.19, "RPBE": -0.99, "range": "0.20 eV, 18% of their mean size (0.15 eV without RPBE)", "signs": "agree"}, "clean": {"rev-vdW-DF2": 0.62, "r²SCAN+rVV10": 0.91, "optB88-vdW": 0.46, "RPBE": 0.69}}, "rise_of_the_top_from_the_clean_face_eV": {"r²SCAN+rVV10": -0.44, "optB88-vdW": -0.37, "RPBE": 0.02, "signs": "too near zero to tell"}, "rates": {"about": "By transition-state theory, at kT/h over the highest in free energy of the top and the two sides, with no tunnelling, diffusion or count of equivalent paths. Where two fragments meet, a constant is per site, and is to be multiplied by both coverages. The adsorbate's atoms vibrate harmonically on a rigid slab, with imaginary modes and those under 50 cm⁻¹ raised to that, which understates the entropy of what is loosely bound. They leave out the layer's own vibrations and the entropy of its arrangements.", "°C": [200, 300, 400], "forward": {"rev-vdW-DF2_zero_point_change_to_the_top_eV": -0.05, "rev-vdW-DF2_prefactor_over_the_top_at_300_°C_per_s": "1.5e+13", "log10_rate_constant_per_s": {"rev-vdW-DF2": [-2.2, 0.6, 2.5], "r²SCAN+rVV10": [-2.6, 0.2, 2.2], "optB88-vdW": [-1.7, 1.0, 2.9], "RPBE": [-0.6, 1.9, 3.6], "range": [2.0, 1.7, 1.4], "range_without_RPBE": [0.9, 0.8, 0.7]}}, "backward": {"rev-vdW-DF2_zero_point_change_to_the_top_eV": -0.04, "rev-vdW-DF2_prefactor_over_the_top_at_300_°C_per_s": "1.7e+13", "log10_rate_constant_per_s": {"rev-vdW-DF2": [-13.4, -8.7, -5.4], "r²SCAN+rVV10": [-15.1, -10.1, -6.6], "optB88-vdW": [-14.4, -9.5, -6.1], "RPBE": [-11.3, -6.9, -3.9], "range": [3.8, 3.2, 2.7], "range_without_RPBE": [1.7, 1.4, 1.2]}}, "from_the_gas": {"about": "Of an ideal gas that is trapped at every collision, and then either leaves or takes this step, on 15 sites a nm². It assumes a free way to where the path begins, which may be a ready hole in the layer, so the real chance may be orders of magnitude lower.", "collisions_per_site_and_s_at_10_Pa": [15000.0, 14000.0, 13000.0], "log10_chance_per_collision_if_the_way_in_is_free": {"rev-vdW-DF2": [-13.9, -12.1, -10.8], "r²SCAN+rVV10": [-14.6, -12.7, -11.3], "optB88-vdW": [-12.4, -10.9, -9.7], "RPBE": [-23.1, -19.7, -17.2], "range": [10.7, 8.8, 7.5], "range_without_RPBE": [2.2, 1.8, 1.6]}}}, "in_rev-vdW-DF2": {"apart": {"CO*": "C to 1 Ni and 3 Si; O to 1 Si", "C*": "C to 1 Ni and 3 Si", "O*": "O to 2 Si"}, "along_the_path": {"before": {"eV_against_the_top_on_the_structures_mesh": -1.41, "parting_C1–O2_Å": 1.41, "bonded": "C to 1 Ni and 3 Si; O to 1 Si"}, "top": {"eV_against_the_top_on_the_structures_mesh": 0.0, "parting_C1–O2_Å": 2.24, "bonded": "C to 1 Ni and 2 Si; O to 1 Si"}, "after": {"eV_against_the_top_on_the_structures_mesh": -2.26, "parting_C1–O2_Å": 2.84, "bonded": "C to 1 Ni and 3 Si; O to 2 Si"}}, "at_the_top": {"bonds_to_the_slab_Å": {"C1–Si(s)": [1.82, 1.84], "C1–Ni(s)": [2.05], "O2–Si(s)": [1.6]}, "bader_charge_e": -2.84, "bader_charges_e": {"C1": -1.57, "O2": -1.26}, "work_function_eV": {"the_layer_alone": 5.31, "with_it": 5.59}, "wavenumbers_cm-1": "262i 200 224 426 748 771", "to_the_nearest_spectators_Å": ["O2–C(l) 2.75", "O2–C(l) 3.03", "O2–C(l) 3.39"], "structure_Å": "C1 0.00 0.00 0.70; O2 -1.13 -1.74 1.55; Ni(s) -0.80 0.02 -1.18; Si(s) 1.22 -1.02 -0.18; Si(s) -0.36 1.75 0.24; Si(s) -2.06 -1.45 0.29; C(l) 0.46 -3.85 0.81; C(l) -3.64 -0.28 0.64; C(l) -1.98 -5.02 1.77"}}, "notes": ["In RPBE the reactant lies above the free molecule at this structure, so barriers and rates from that state mean little there."], "doubts": ["Some of these results are doubtful; see the notes after them."], "notes_on_the_results": {"doubts": ["CO*, with the layer, moves an atom of the slab by about 1.04 Å, so it doesn't simply lie on the face as that was cut.", "In rev-vdW-DF2 1 of 5 starts of CO* didn't stay as they were. The lowest of those bonded to a spectator, or changed or pushed off one, 0.40 eV below the given state, which may be short-lived.", "C*, with the layer, moves an atom of the slab by about 1.04 Å, so it doesn't simply lie on the face as that was cut.", "O*, with the layer, moves an atom of the slab by about 0.97 Å, so it doesn't simply lie on the face as that was cut.", "In rev-vdW-DF2 1 of 5 starts of O* didn't stay as they were. The lowest of those bonded to a spectator, or changed or pushed off one, 0.35 eV below the given state, which may be short-lived.", "The top, with the layer, moves an atom of the slab by about 1.09 Å, so it doesn't simply lie on the face as that was cut.", "The layer itself may not last. In rev-vdW-DF2 a structure of it in which two copies came within bonding distance lay 0.56 eV lower, and was set aside."]}, "run_times": ["a search for a fragment's layers with the learned potential PET-MAD (144 atoms): 4,482 s on 16 vCPUs (AMD EPYC).", "anneals by molecular dynamics, and relaxations with a learned potential, and not DFT (126 atoms): 130 s on one shared H100.", "relaxations with a learned potential, and not DFT (126 atoms): 2 s on one shared H100.", "rev-vdW-DF2 relaxation of a slab in our DFT code, 5 runs (126 atoms): 156 to 413 s each on 16 vCPUs (AMD EPYC).", "rev-vdW-DF2 single point on a slab in our DFT code, with a search for lower electronic states, 3 runs (126 to 128 atoms): 56 to 752 s each on 16 vCPUs (AMD EPYC, Intel Xeon).", "a search for a fragment's poses with the learned potential PET-MAD (110 atoms): 289 s on 16 vCPUs (AMD EPYC).", "a search for a step's saddles with the learned potential PET-MAD, 2 runs (110 to 128 atoms): 2,938 to 3,112 s each on 16 vCPUs (AMD EPYC).", "a search for a fragment's poses among spectators with the learned potential PET-MAD (128 atoms): 867 s on 16 vCPUs (AMD EPYC).", "rev-vdW-DF2 search for a saddle and its ends in our DFT code, with the learned potential PET-MAD choosing the steps (128 atoms): 750 s on 16 vCPUs (AMD EPYC).", "r²SCAN+rVV10 single point on a slab in our DFT code, with a search for lower electronic states, 2 runs (126 to 128 atoms): 286 to 582 s each on 16 vCPUs (AMD EPYC, Intel Xeon).", "optB88-vdW single point on a slab in our DFT code, with a search for lower electronic states, 2 runs (126 to 128 atoms): 97 to 193 s each on 16 vCPUs (AMD EPYC, Intel Xeon).", "RPBE single point on a slab in our DFT code, with a search for lower electronic states, 2 runs (126 to 128 atoms): 78 to 129 s each on 16 vCPUs (AMD EPYC, Intel Xeon).", "rev-vdW-DF2 force constants of an adsorbate by finite differences in our DFT code (128 atoms): 536 s on 16 vCPUs (Intel Xeon)."]}